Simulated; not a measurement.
{"formula": "TbNi2Si2", "space_group": "I4/mmm", "property": "Bader charges", "method": {"name": "r²SCAN, with Bader's analysis of the density", "program": "our DFT code", "known_error": "In our tests on ten compounds of lanthanides with 4f in the core, our DFT code's charge on the lanthanide was 0.03 to 0.08 e higher than VASP's, and no other element's differed by more."}, "notes": ["A Bader charge is not an oxidation state: in a salt it's usually smaller, and in an alloy it also counts how the atoms share the space.", "Our own script averages the atoms' charges, and gives any maximum of the density on a bond between two like atoms of a non-metal or metalloid to those atoms.", "Electrons between the atoms, as in an electride, count as an atom's unless the density has a maximum there.", "The remaining notes are on the crystal's structure and ground state.", "Tb is calculated as trivalent, with its 4f electrons held in the core, so their moment and levels are left out. Its PAW file is pslibrary's, regenerated with an added f projector that was set by agreement with VASP."], "values": {"mean_charges_e": {"Tb": 1.62, "Ni": -0.59, "Si": -0.22}, "mean_basin_volumes_Å3": {"Tb": 15.7, "Ni": 13.8, "Si": 15.4}}, "structure": {"cell": {"a": 3.953, "c": 9.487}, "sites": [["Tb", "2a", 0, 0, 0], ["Ni", "4d", 0, 0.5, 0.25], ["Si", "4e", 0, 0, 0.3718]], "relaxed_in": "r²SCAN", "starting_structure": "a measured one from the Crystallography Open Database"}, "ground_state": {"method": "r²SCAN", "program": "our DFT code", "energy_above_hull_meV_per_atom": 0, "magnetic_order_without_4f_moments": "none"}, "run_times": {"this_property": ["Our DFT code, r²SCAN single point with Bader charges (5 atoms, 1,200 k-points): 19 s on 4 vCPUs (Intel Xeon)."]}}